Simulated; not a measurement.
{"formula": "Zr2MnIr3Si4", "space_group": "P-4m2", "property": "electric field gradients and quadrupole couplings", "method": {"name": "r²SCAN", "program": "dft", "known_error": "These runs use the DFT code's usual PAW data, as the ground state did."}, "notes": ["The gradients are for atoms at rest. Vzz is the tensor's principal value of largest size. A coupling is the size of eQVzz/h, for the isotope's tabulated quadrupole moment Q (Stone, IAEA, INDC(NDS)-0833, 2021). A site's number counts its element's sites in the structure's order.", "Spin–orbit coupling is left out, which can move the gradients at and beside Ir. In our tests it moved some heavy elements' by next to nothing, and Bi's in Bi₂Se₃ by over half.", "The remaining notes are on the crystal's structure and ground state.", "r²SCAN can give a metal moments that are too large, or that the real one lacks, and can choose the wrong order."], "caution": "Some of these results are doubtful; see the notes after them.", "structure": {"cell": {"a": 3.861, "c": 10.484}, "sites": [["Zr", "2g", 0, 0.5, 0.234], ["Mn", "1a", 0, 0, 0], ["Ir", "1b", 0.5, 0.5, 0], ["Ir", "2g", 0, 0.5, 0.6345], ["Si", "1c", 0.5, 0.5, 0.5], ["Si", "1d", 0, 0, 0.5], ["Si", "2g", 0, 0.5, 0.8575]], "relaxed_in": "r²SCAN", "starting_structure": "a calculated one from the Alexandria database"}, "values": {"sites": {"Zr": {"Vzz_1e21_V_per_m2": 5.77, "asymmetry": 0.07, "isotope": "91Zr", "quadrupole_coupling_size_MHz": 24.6, "highest_NQR_line_MHz": 7.36}, "Mn": {"Vzz_1e21_V_per_m2": -0.23, "asymmetry": 0.14, "isotope": "55Mn", "quadrupole_coupling_size_MHz": 1.82, "highest_NQR_line_MHz": 0.545}, "Ir1": {"Vzz_1e21_V_per_m2": 2.69, "asymmetry": 0.68, "Vzz_axis": "along c", "isotope": "191Ir", "quadrupole_coupling_size_MHz": 53.1, "highest_NQR_line_MHz": 28.5}, "Ir2": {"Vzz_1e21_V_per_m2": -9.22, "asymmetry": 0.44, "isotope": "191Ir", "quadrupole_coupling_size_MHz": 182, "highest_NQR_line_MHz": 93.8}, "Si1": {"Vzz_1e21_V_per_m2": -0.84, "asymmetry": 0.13}, "Si2": {"Vzz_1e21_V_per_m2": -1.01, "asymmetry": 0.14}, "Si3": {"Vzz_1e21_V_per_m2": -1.66, "asymmetry": 0.2}}}, "ground_state": {"method": "r²SCAN", "program": "dft", "energy_above_hull_meV_per_atom": 54, "magnetic_order": "antiferromagnetic"}, "notes_on_the_results": {"notes": ["By Löwdin's projections in the DFT code, Ir1's d orbitals hold 8.08 electrons, and dxy + dx²−y² − (dxz + dyz)/2 − dz² is +0.05, with z along the axis of Vzz; Ir2's d orbitals hold 8.17 electrons, and dxy + dx²−y² − (dxz + dyz)/2 − dz² is +0.07, with z along the axis of Vzz. These counts move charge from anions to cations, so they compare only between sites with like neighbours, and to about 0.03 electron. A positive imbalance makes Vzz more positive, but uneven p orbitals, which aren't counted, often outweigh it.", "The gradient at Ir1 and Ir2 is less sure than the known error says.", "At Zr, Mn, Si1, Si2 and Si3, a coarser mesh of k-points may change the gradient by up to a quarter, or by 0.04 × 10²¹ V/m² where it is small.", "The gradients are those of the magnetic state, whose order, uneven filling of the orbitals or slight distortion can give a site a gradient or an asymmetry that the structure's symmetry forbids. Where it makes a site's atoms differ, the largest is given. Vzz runs from −9.22 to +8.54 at Ir2 and from −1.66 to −1.55 at Si3. An NQR line leaves out the hyperfine field of that order, which would split it.", "The remaining notes are on the crystal's structure and ground state.", "In its magnetic order, a distortion strains the crystal by up to 0.4% and shifts atoms by up to 0.01 Å, which is averaged out in the structure that is given."]}, "run_times": {"this_property": ["r²SCAN single point with electric field gradients (20 atoms, 576 k-points, spin-polarised): 3.6 min on 16 vCPUs (Intel Xeon).", "r²SCAN single point with electric field gradients on a coarser k-mesh as a check (20 atoms, 300 k-points, spin-polarised): 1.7 min on 16 vCPUs (Intel Xeon).", "r²SCAN single point (20 atoms, 300 k-points, spin-polarised): 91 s on 16 vCPUs (Intel Xeon).", "Together these used 1.8 vCPU-hours."]}}